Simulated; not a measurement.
{"formula": "Ag6Au5", "space_group": "C2/m", "property": "Mössbauer parameters", "of": {"nucleus": "197Au"}, "method": {"name": "r²SCAN", "program": "dft", "known_error": "Those of linear gold(I) were 11 to 38% too small, and those of square-planar gold(III) up to 1.9 mm/s off, most of all where the measured one is near zero."}, "notes": ["Spin–orbit coupling is left out, which can move the gradients at and beside Au. In our tests it moved some heavy elements' by next to nothing, and Bi's in Bi₂Se₃ by over half."], "caution": "Some of these results are doubtful; see the notes after them.", "structure": {"cell": {"a": 8.295, "b": 10.847, "c": 4.809, "beta": 113.34}, "sites": [["Ag", "4i", 0.3153, 0, 0.8641], ["Ag", "8j", 0.1863, 0.3603, 0.6355], ["Au", "2a", 0, 0, 0], ["Au", "4g", 0, 0.2736, 0], ["Au", "4h", 0, 0.1339, 0.5]], "relaxed_in": "r²SCAN", "starting_structure": "a calculated one from the Alexandria database"}, "values": {"sites": {"Au1": {"isomer_shift_mm_per_s": null, "quadrupole_splitting_mm_per_s": 0.87, "Vzz_1e21_V_per_m2": 7.42, "asymmetry": 0.79, "Vzz_axis": "at 86° to its shortest bond (to Au)"}, "Au2": {"isomer_shift_mm_per_s": null, "quadrupole_splitting_mm_per_s": 1.51, "Vzz_1e21_V_per_m2": 14.0, "asymmetry": 0.28, "Vzz_axis": "at 61° to its shortest bond (to Ag)"}, "Au3": {"isomer_shift_mm_per_s": null, "quadrupole_splitting_mm_per_s": 1.38, "Vzz_1e21_V_per_m2": 13.0, "asymmetry": 0.0, "Vzz_axis": "at 80° to its shortest bond (to Au)"}}}, "ground_state": {"method": "r²SCAN", "program": "dft", "energy_above_hull_meV_per_atom": 58, "magnetic_order": "none"}, "notes_on_the_results": {"notes": ["The parameters are for atoms at rest. Velocities are for the γ ray of 77.3 keV. The splitting has the sign of eQVzz, for the ground level's tabulated quadrupole moment Q of +547 mb (Stone, IAEA, INDC(NDS)-0833, 2021). A site's number counts its element's sites in the structure's order.", "At Au1 the isomer shift comes out as +0.55 mm/s.", "At Au1, a coarser mesh of k-points changes the quadrupole splitting by 0.04 mm/s.", "At Au2 the isomer shift comes out as +1.30 mm/s.", "At Au3 the isomer shift comes out as +0.83 mm/s.", "By Löwdin's projections in the DFT code, Au1's d orbitals hold 9.77 electrons, and dxy + dx²−y² − (dxz + dyz)/2 − dz² is −0.02, with z along the axis of Vzz; Au2's d orbitals hold 9.81 electrons, and dxy + dx²−y² − (dxz + dyz)/2 − dz² is −0.03, with z along the axis of Vzz; Au3's d orbitals hold 9.78 electrons, and dxy + dx²−y² − (dxz + dyz)/2 − dz² is −0.03, with z along the axis of Vzz. These counts move charge from anions to cations, so they compare only between sites with like neighbours, and to about 0.03 electron. A positive imbalance makes Vzz more positive, but uneven p orbitals, which aren't counted, often outweigh it.", "The isomer shift is against a source in Pt, from the density at the nucleus by a straight line that is fitted to the measured shifts of 12 sites. It misses those by nearly a fifth of their range, so the shift isn't given as a value."]}, "run_times": {"this_property": ["r²SCAN single point with electric field gradients (11 atoms, 924 k-points): 54 s on 16 vCPUs (Intel Xeon).", "r²SCAN single point with electric field gradients on a coarser k-mesh as a check (11 atoms, 490 k-points): 86 s on 4 vCPUs (Intel Xeon).", "r²SCAN single point (11 atoms, 490 k-points): 36 s on 16 vCPUs (Intel Xeon).", "Together these used 30 vCPU-minutes."]}}